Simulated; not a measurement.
{"formula": "CaLaCu2", "space_group": "P2_1/m", "property": "electric field gradients and quadrupole couplings", "method": {"name": "r²SCAN", "program": "dft", "known_error": "In our tests on 74 crystals, 83 quadrupole couplings of various elements lay typically 10% from the measured ones, and within 25% four times in five, though small ones can be far off."}, "notes": ["The gradients are for atoms at rest. Vzz is the tensor's principal value of largest size. A coupling is the size of eQVzz/h, for the isotope's tabulated quadrupole moment Q (Stone, IAEA, INDC(NDS)-0833, 2021). A site's number counts its element's sites in the structure's order."], "caution": "Some of these results are doubtful; see the notes after them.", "values": {"sites": {"Ca": {"Vzz_1e21_V_per_m2": -2.98, "asymmetry": 0.56, "isotope": "43Ca", "quadrupole_coupling_size_MHz": 2.94, "highest_NQR_line_MHz": 0.609}, "La": {"Vzz_1e21_V_per_m2": 5.74, "asymmetry": 0.18, "isotope": "139La", "quadrupole_coupling_size_MHz": 28.6, "highest_NQR_line_MHz": 6.11}, "Cu1": {"Vzz_1e21_V_per_m2": 5.96, "asymmetry": 0.45, "Vzz_axis": "at 75° to its shortest bond (to Cu)", "isotope": "63Cu", "quadrupole_coupling_size_MHz": 31.7, "highest_NQR_line_MHz": 16.4}, "Cu2": {"Vzz_1e21_V_per_m2": 5.48, "asymmetry": 0.29, "Vzz_axis": "at 76° to its shortest bond (to Cu)", "isotope": "63Cu", "quadrupole_coupling_size_MHz": 29.2, "highest_NQR_line_MHz": 14.8}}}, "structure": {"cell": {"a": 5.859, "b": 4.364, "c": 7.666, "beta": 93.96}, "sites": [["Ca", "2e", 0.1314, 0.25, 0.1803], ["La", "2e", 0.3612, 0.25, 0.6843], ["Cu", "2e", 0.6022, 0.25, 0.034], ["Cu", "2e", 0.8891, 0.25, 0.5251]], "relaxed_in": "r²SCAN", "starting_structure": "a guess, made by putting other elements into another crystal's structure, and relaxing or resizing it with learned potentials"}, "ground_state": {"method": "r²SCAN", "program": "dft", "energy_above_hull_meV_per_atom": 4, "magnetic_order": "none"}, "notes_on_the_results": {"notes": ["By Löwdin's projections, Cu1's d orbitals hold 9.74 electrons, and dxy + dx²−y² − (dxz + dyz)/2 − dz² is +0.02, with z along the axis of Vzz; Cu2's d orbitals hold 9.72 electrons, and dxy + dx²−y² − (dxz + dyz)/2 − dz² is +0.01, with z along the axis of Vzz. These counts move charge from anions to cations, so they compare only between sites with like neighbours, and to about 0.03 electron. A positive imbalance makes Vzz more positive, but uneven p orbitals, which aren't counted, often outweigh it.", "At Ca and La, a coarser mesh of k-points may change the gradient by up to a quarter, or by 0.04 × 10²¹ V/m² where it is small.", "The remaining notes are on the crystal's structure and ground state.", "Learned potentials relaxed some other structures of this formula and put them higher, and DFT didn't calculate them, so one may still be lower."]}, "run_times": {"this_property": ["r²SCAN single point with electric field gradients, 2 runs (8 atoms): 21 s (968 k-points) and 50 s (1,980 k-points) on 16 vCPUs (AMD EPYC).", "r²SCAN single point (8 atoms, 480 k-points): 20 s on 16 vCPUs (AMD EPYC).", "Together these used 24 vCPU-minutes."]}}